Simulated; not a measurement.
{"subject": "Segregation of Ni in place of Al to the Σ9 (221)[1-10] symmetric tilt boundary of NiAl (CsCl type)", "series": ["Guests in place of Al at the Σ9 (221)[1-10] symmetric tilt boundary of NiAl (CsCl type), in which the guest changes", "Ni in place of Al at the grain boundaries of NiAl (CsCl type), in which the boundary changes"], "method": "Plane-wave PAW r²SCAN, at a cutoff of 480 eV, with no spin–orbit coupling, zero-point energy or entropy. The periodic cell has 168 sites and one guest for every 0.74 nm² of the boundary, 8.6 Å from its images. Its size is fixed, and its second boundary, whose atoms are held, is 13.9 Å away. The learned potential PET-MAD proposed forms at the boundary from 54 starts. r²SCAN relaxed 6 of those forms, mostly the likeliest to be lowest. The perfect crystal, in a cell of 128 sites, was searched likewise. A guest beside a vacancy wasn't tried, and a large one may lie lower there. Relaxations ran to 0.015 eV/Å, looser than the program's default, on 5 k-points with a Gaussian smearing of 0.25 eV. Each energy is a single point on 30 k-points, at a smearing of 0.15 eV, with a search for lower electronic states, extrapolated to no smearing. In those the program solves a few k-points and interpolates to the rest, which isn't its default, and the search's trials take a coarser mesh. The other cells' meshes are about as dense. The other methods are such single points on r²SCAN's lowest structures, scaled to their own volume of NiAl: PBEsol (360 eV, lengths × 0.9993) and RPBE (360 eV, lengths × 1.0186). Neighbours are an element's atoms up to 1.25 times as far as its nearest. A Bader charge is left out where the program warned that the basins are ill-defined. A segregation energy is a form's energy less that of the guest's lowest form in the perfect crystal, so a negative one means that the boundary binds it. Whether the guest would dissolve or precipitate isn't tested.", "known_errors": "In our tests on 6 cases in conducting compounds, twice the area moved the lowest segregation energy by 0.03 eV on average (3% of the mean size, and at most 0.05 eV), and the change in the work of separation by 0.02 eV on average (2% of the mean size, and at most 0.03 eV). Harder searches on other potentials found a form over 0.05 eV lower, in the bulk or at the boundary, in 1 of 20 random cases, and on the faces in 1 of 20. The wider cells were of NiAl, RuAl and TiN, the searches were in those, ZrN and TaN, and neither had a silicide or an antisite.", "lab_check": "Too few measurements could be compared to pass or fail our segregation energies in conducting compounds. Against the only one, a loosely measured free energy in NiAl, r²SCAN bound the guest too strongly, by 438% of the measured size.", "clean_boundary": {"method": "r²SCAN", "crystal": "CsCl type", "sigma": 9, "disorientation_deg": 38.94, "energy_J_m2": 1.198, "excess_volume_A": 0.5, "roomiest_hole_radius_A": 2.11, "roomiest_hole_radius_in_the_bulk_A": 1.6, "repeat_in_coincidence_cells": 1, "found_by": "A search of 5,180 trials on interatomic potentials, ranked by the learned PET-MAD, varied the grains' slide, the boundary's number of atoms and its repeat, at the crystal's composition. r²SCAN relaxed the lowest candidates, and this is the lowest of those that ended soundly, or the simplest that ties with it. Another form lies within 3% of its energy."}, "in_the_perfect_crystal": [{"form": "in place of Al", "r²SCAN": {"site_without_the_guest": {"neighbours": "8 Ni at a mean 2.48 Å and 6 Al at a mean 2.86 Å", "Voronoi_volume_A3": 11.7}, "guest_to_neighbours_A": {"Ni": [2.49, 2.49, 2.49, 2.49, 2.49, 2.49, 2.5, 2.5], "Al": [2.8, 2.8, 2.8, 2.8, 2.81, 2.81]}, "guest_Voronoi_volume_A3": 11.7, "largest_move_of_the_host_A": 0.06, "guest_Bader_charge_e": -0.22}}], "at_the_boundary": [{"form": "in place of Al, 0.2 Å from the plane", "such_places_per_nm2": 4.06, "r²SCAN": {"site_without_the_guest": {"neighbours": "6 Ni at a mean 2.44 Å and 6 Al at a mean 2.83 Å", "Voronoi_volume_A3": 12.9}, "guest_to_neighbours_A": {"Ni": [2.35, 2.4, 2.4, 2.41, 2.61, 2.61], "Al": [2.41, 2.7, 2.76, 2.77, 2.77, 2.77]}, "guest_Voronoi_volume_A3": 12.2, "largest_move_of_the_host_A": 0.16, "guest_Bader_charge_e": -0.61, "segregation_energy_eV": -0.28}}, {"form": "in place of Al, 1.7 Å from the plane", "such_places_per_nm2": 4.06, "r²SCAN": {"site_without_the_guest": {"neighbours": "7 Ni at a mean 2.50 Å and 6 Al at a mean 2.87 Å", "Voronoi_volume_A3": 12.9}, "guest_off_that_site_A": 0.72, "guest_to_neighbours_A": {"Al": [2.47, 2.53, 2.53, 2.58, 2.76], "Ni": [2.49, 2.49, 2.5, 2.51, 2.75, 3.0, 3.01]}, "guest_Voronoi_volume_A3": 12.6, "largest_move_of_the_host_A": 0.22, "guest_Bader_charge_e": -0.8, "segregation_energy_eV": -0.16}}, {"form": "in place of Al, 2.3 Å from the plane", "such_places_per_nm2": 4.06, "r²SCAN": {"site_without_the_guest": {"neighbours": "7 Ni at a mean 2.50 Å and 6 Al at a mean 2.87 Å", "Voronoi_volume_A3": 12.8}, "guest_to_neighbours_A": {"Al": [2.42, 2.66, 2.76, 2.76, 2.85, 2.85], "Ni": [2.45, 2.46, 2.47, 2.51, 2.51, 2.6, 2.93]}, "guest_Voronoi_volume_A3": 12.4, "largest_move_of_the_host_A": 0.19, "guest_Bader_charge_e": -0.57, "segregation_energy_eV": -0.1}}, {"form": "in place of Al, 3.0 Å from the plane (the tightest site)", "such_places_per_nm2": 4.06, "r²SCAN": {"site_without_the_guest": {"neighbours": "9 Ni at a mean 2.57 Å and 5 Al at a mean 2.89 Å", "Voronoi_volume_A3": 12.6}, "guest_to_neighbours_A": {"Ni": [2.52, 2.52, 2.53, 2.53, 2.6, 2.62, 2.62, 2.64, 2.64], "Al": [2.54, 2.63, 2.73, 3.02, 3.02]}, "guest_Voronoi_volume_A3": 12.2, "largest_move_of_the_host_A": 0.26, "guest_Bader_charge_e": -0.32, "segregation_energy_eV": 0.08}}, {"form": "in place of Al, 0.3 Å from the plane", "such_places_per_nm2": 4.06, "r²SCAN": {"site_without_the_guest": {"neighbours": "6 Ni at a mean 2.53 Å and 7 Al at a mean 2.92 Å", "Voronoi_volume_A3": 14.2}, "guest_to_neighbours_A": {"Ni": [2.47, 2.52, 2.57, 2.62, 2.62, 2.81], "Al": [2.66, 2.66, 2.69, 2.7, 2.82, 2.82, 2.85]}, "guest_Voronoi_volume_A3": 13.2, "largest_move_of_the_host_A": 0.26, "guest_Bader_charge_e": -0.52, "segregation_energy_eV": 0.12}}, {"form": "in place of Al, 0.3 Å from the plane (the roomiest site)", "such_places_per_nm2": 4.06, "r²SCAN": {"site_without_the_guest": {"neighbours": "6 Ni at a mean 2.53 Å and 7 Al at a mean 2.96 Å", "Voronoi_volume_A3": 14.5}, "guest_to_neighbours_A": {"Ni": [2.4, 2.43, 2.53, 2.59, 2.73, 2.78], "Al": [2.46, 2.69, 2.75, 2.96, 3.03]}, "guest_Voronoi_volume_A3": 14.1, "largest_move_of_the_host_A": 0.13, "segregation_energy_eV": 0.24}}], "lowest_form": {"segregation_energy_eV": {"r²SCAN": -0.28, "PBEsol": -0.26, "RPBE": -0.25}, "agreement": "The methods agree on the sign. In r²SCAN, PBEsol and RPBE the boundary binds the guest. They span 0.03 eV, or 11% of the largest."}, "cohesion": {"method": "The cell is parted at a weak cut, though not the weakest, by 13 Å of vacuum, with a dipole correction, and relaxed. The change in the work of separation is the guest's energy on the faces less that in its lowest form at the boundary (Rice and Wang's measure), so a positive one strengthens it and a negative one embrittles it. This is ideal brittle parting, with no plasticity, and it matters only as far as the guest gathers there. r²SCAN relaxed 4 of the potential's forms on the faces.", "lab_check": "Too few measurements could be compared to pass or fail our changes to cohesion in conducting compounds. r²SCAN had the right sign for 0 of 2 guests that mechanical tests find to strengthen NiAl's boundaries, or for 2 of 2 with the guest left where the cut finds it. No other compound was checked.", "with_the_guest_in_its_lowest_form_on_or_just_under_either_face": {"form": "in place of Al, 1.1 Å beneath the outermost plane of a face that ends in Ni", "r²SCAN": {"site_without_the_guest": {"neighbours": "5 Ni at a mean 2.55 Å and 5 Al at a mean 2.82 Å"}, "guest_off_that_site_A": 0.33, "guest_to_neighbours_A": {"Ni": [2.35, 2.37, 2.71, 2.71, 2.72], "Al": [2.39, 2.58, 2.58, 2.63, 2.63]}, "guest_Voronoi_volume_A3": 16.2, "largest_move_of_the_host_A": 0.37, "guest_Bader_charge_e": -0.92, "change_in_work_function_eV": 0.03, "segregation_energy_eV": -0.26}, "change_in_work_of_separation_eV_per_guest": {"r²SCAN": 0.02, "PBEsol": 0.03, "RPBE": 0.0}, "at_this_coverage": {"r²SCAN": {"J_m2": 0.0, "percent_of_the_clean_work": 0.1}}, "agreement": "In r²SCAN, PBEsol and RPBE the value is within 0.05 eV of zero."}, "with_the_guest_left_where_that_cut_finds_it": "That cut misses the guest, which stays 1.3 Å under a face."}, "structure": {"about": "The lowest form at the boundary, relaxed in r²SCAN, in Å, from the guest outwards. The boundary is normal to z.", "cell": [[6.075, 6.075, 0.0], [-6.075, 6.075, 0.0], [0.0, 0.0, 27.729]], "atoms": "Ni 0.00 0.00 0.00; Ni 0.00 -1.88 1.42; Ni -2.03 0.33 -1.23; Ni 2.03 0.33 -1.23; Al 0.00 0.69 2.31; Ni 0.00 1.96 -1.41; Ni 2.09 -0.26 1.55; Ni -2.09 -0.26 1.55; Al 0.00 -0.28 -2.68; Al -1.93 -1.97 -0.16; Al 1.93 -1.97 -0.16; Al 1.91 1.96 0.46; Al -1.91 1.96 0.46; Al 0.00 -3.08 -2.09; Ni -2.02 -1.74 -2.63; Ni 2.02 -1.74 -2.63; Ni 0.00 -1.34 3.79; Al -4.05 -0.10 -0.09; Al 4.05 -0.10 -0.09; Al 0.00 4.05 -0.15; Al 0.00 -4.06 0.46; Ni -2.02 2.10 2.87; Ni 2.02 2.10 2.87; Ni 2.01 0.99 -3.54; Ni -2.01 0.99 -3.54; Al -2.03 3.05 -2.04; Al 2.03 3.05 -2.04; Al 2.02 -2.51 2.88; Al -2.02 -2.51 2.88; Al 0.00 2.35 -3.92; Al 0.00 3.56 2.88; Al 2.02 0.05 4.14; Al -2.02 0.05 4.14; Ni -4.04 1.95 -1.40; Ni 4.05 1.95 -1.40; Ni -4.07 -1.91 1.40; Ni 4.07 -1.91 1.40; Al -4.06 0.75 2.42; Al 4.06 0.75 2.42; Ni 0.00 1.48 4.62; Ni 0.00 -3.96 2.88; Al 4.04 -0.26 -2.83; Al -4.04 -0.26 -2.83; Ni 0.00 -2.29 -4.40; Ni 0.00 4.34 -2.62; Ni 0.00 0.35 -5.32; Al -2.03 -0.99 -4.92; Al 2.03 -0.99 -4.92; Ni -4.04 -1.35 3.77; Ni 4.04 -1.35 3.77; Al 2.03 -3.73 -3.93; Al -2.03 -3.73 -3.93; Ni 0.00 -5.72 -1.25; Ni 0.00 5.85 1.49; Al 0.00 -0.57 6.09; Ni -2.02 3.75 -4.40; Ni 2.02 3.75 -4.40; Al 0.00 -3.28 5.18; Al 2.02 2.79 5.17; Al -2.02 2.79 5.17; Ni 0.00 -5.11 -3.57; Ni -2.03 -1.93 5.57; Ni 2.03 -1.93 5.57; Ni 4.05 1.51 4.68; Ni -4.05 1.51 4.68; Al 2.02 1.71 -5.86; Al -2.02 1.71 -5.86; Ni -4.06 0.36 -5.35; Ni 4.06 0.36 -5.35; Ni -2.03 0.76 6.54; Ni 2.03 0.77 6.54; Ni 0.00 4.14 5.56; Al 0.00 -1.67 -6.79; Ni 0.00 3.04 -6.31; Al 0.00 5.07 -4.93; Ni 2.03 -3.02 -6.31; Ni -2.03 -3.02 -6.31; Al 0.00 -4.35 -5.87; Al 0.00 -6.03 4.14; Al 4.05 -0.57 6.08; Al -4.05 -0.57 6.08; Al 0.00 2.12 7.03; Ni -2.03 -0.32 -7.30; Ni 2.03 -0.32 -7.30; Al 0.00 1.01 -7.75; Ni 0.00 -2.60 7.54; Al -4.05 -1.67 -6.80; Al 4.05 -1.67 -6.80; Al 2.03 -1.26 7.97; Al -2.03 -1.26 7.97; Al 2.02 -3.95 7.05; Al -2.02 -3.95 7.05; Ni 0.00 -5.31 6.55; Ni 0.00 0.09 8.49; Ni 2.02 3.47 7.53; Ni -2.02 3.47 7.53; Al -4.05 1.02 -7.76; Al 4.05 1.02 -7.76; Ni 2.02 2.38 -8.27; Ni -2.02 2.38 -8.27; Ni 0.00 -3.69 -8.28; Al -2.03 -2.34 -8.68; Al 2.03 -2.34 -8.68; Ni 0.00 -1.05 -9.18; Al -2.03 1.44 8.92; Al 2.03 1.44 8.92; Ni 0.00 5.76 -7.30; Al 0.00 4.81 7.97; Ni 4.05 0.09 8.50; Ni -4.05 0.09 8.50; Al 0.00 3.74 -8.67; Ni 0.00 2.75 9.43; Al -2.02 0.40 -9.71; Al 2.03 0.40 -9.71; Al 0.00 -4.63 8.93; Ni -4.05 -1.05 -9.18; Ni 4.05 -1.05 -9.18; Al 0.00 -1.90 9.92; Ni 2.02 -3.32 9.44; Ni -2.02 -3.32 9.44; Ni 0.00 1.80 -10.05; Ni -2.03 -0.54 10.29; Ni 2.03 -0.54 10.29; Al -4.05 -1.90 9.91; Al 4.05 -1.90 9.91; Ni -4.05 1.81 -10.06; Ni 4.05 1.81 -10.06; Al 0.00 0.71 11.02; Al 0.00 -5.67 -9.71; Ni 2.03 -1.66 -10.98; Ni -2.03 -1.66 -10.98; Al 0.00 -3.13 -10.98; Al 0.00 -0.27 -11.43; Al -2.02 2.95 -10.98; Al 2.03 2.95 -10.98; Ni -2.02 2.18 11.23; Ni 2.03 2.18 11.23; Ni 0.00 5.53 10.29; Al -4.05 0.71 11.02; Al 4.05 0.71 11.02; Ni 0.00 4.42 -10.98; Ni 0.00 -3.89 11.23; Al -4.05 -0.28 -11.44; Al 4.05 -0.28 -11.44; Al -2.02 -2.58 11.78; Al 2.03 -2.58 11.78; Al 0.00 3.49 11.78; Ni 0.00 -1.50 12.44; Ni -2.02 0.66 -12.38; Ni 2.03 0.66 -12.38; Ni 0.00 2.32 -12.44; Ni -2.02 0.11 12.62; Ni 2.03 0.11 12.62; Ni -2.02 -3.76 -12.44; Ni 2.03 -3.76 -12.44; Ni -4.05 -1.50 12.44; Ni 4.05 -1.50 12.44; Ni 0.00 -5.42 -12.38; Al -2.02 -1.57 -13.41; Al 2.03 -1.57 -13.41; Al 0.00 0.54 13.77; Ni 0.00 -5.97 12.62; Al -2.02 2.48 13.73; Al 2.03 2.48 13.73; Al 0.00 4.50 -13.41; Al 0.00 -3.59 13.73; Al -4.05 0.54 13.77; Al 4.05 0.54 13.77"}, "run_times": ["relaxations with the learned potential PET-MAD, which propose the guest's sites, 3 runs (128 to 168 atoms): 34 to 171 s each on 16 vCPUs (AMD EPYC).", "r²SCAN relaxation, 4 runs (128 to 168 atoms): 86 to 270 s each on 8 vCPUs (AMD EPYC).", "r²SCAN single point, with a search for lower electronic states, in the DFT code, 10 runs (128 to 168 atoms): 30 to 70 s each on one H200.", "r²SCAN single point, with a search for lower electronic states, in the DFT code, 2 runs (128 to 168 atoms): 240 to 582 s each on 16 vCPUs (AMD EPYC).", "PBEsol stresses of the perfect crystal, for its lattice, in the DFT code (2 atoms): 5 s on 16 vCPUs (AMD EPYC).", "PBEsol single point, with a search for lower electronic states, in the DFT code, 4 runs (128 to 168 atoms): 20 to 29 s each on one H200.", "PBEsol single point, with a search for lower electronic states, in the DFT code, 3 runs (128 to 168 atoms): 56 to 670 s each on 16 vCPUs (AMD EPYC).", "RPBE stresses of the perfect crystal, for its lattice, in the DFT code (2 atoms): 7 s on 16 vCPUs (AMD EPYC).", "RPBE single point, with a search for lower electronic states, in the DFT code, 3 runs (128 to 168 atoms): 20 to 25 s each on one H200.", "RPBE single point, with a search for lower electronic states, in the DFT code, 3 runs (128 to 168 atoms): 88 to 850 s each on 16 vCPUs (AMD EPYC).", "r²SCAN relaxation, 6 runs (168 atoms): 272 to 361 s each on 16 vCPUs (AMD EPYC, Intel Xeon).", "r²SCAN relaxation, 6 runs (168 atoms): 15 to 33 s each on one H200.", "r²SCAN single point, with a search for lower electronic states, in the DFT code (168 atoms): 75 s on one H100.", "RPBE single point, with a search for lower electronic states, in the DFT code (168 atoms): 28 s on one H100."]}